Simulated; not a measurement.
{"formula": "Ti3CrB4", "space_group": "Pmmm", "property": "relaxed structure and formation energy", "method": {"name": "r²SCAN", "program": "dft", "known_error": "On magnetic metals in our tests, it missed measured formation enthalpies by 0.08 eV per atom and volumes by 2% on average. Its competing phases and elements may have used any of our builds. Put on one zero, their energies agreed within 0.13 meV per atom in nine of ten, but about one magnetic run in fifty ended in another state."}, "notes": ["A learned potential took the relaxation's first steps, and DFT finished it. No distortion of lower symmetry was looked for, except any that an order of spins or orbitals brings, so the crystal may be unstable against one.", "The hull is built from a list of measured and predicted phases of these elements, in the same method. Most of those were relaxed by a learned potential and then loosely by DFT, which in a few left the potential's cell as it was.", "In our tests the cohesive energies of 22 transition metals missed by 0.4 eV per atom on average, and a compound carries its elements' errors in proportion.", "The states at the Fermi level are averaged over about 0.1 eV.", "A label such as Ti1 counts that element's sites, in the structure's order.", "r²SCAN puts the magnetic metals Cr, Fe and Co too low in energy beside many of their compounds, so one that has been made can seem unstable, most of all where that element is among its competing phases. In our tests, the formation energies of CoSb, Co₂P, Zr₂Co, HfCo₂, FeGe, FeSi and Cr₃Si lay about 0.1 to 0.2 eV per atom above measured ones, but those of Pt's alloys with Cr or Fe (CrPt₃, FePt, FePt₃ and Fe₃Pt) lay about as far below.", "r²SCAN can give a metal moments that are too large, or that the real one lacks, and can choose the wrong order."], "caution": "Some of these results are doubtful; see the notes after them.", "values": {"formation_energy_eV_per_atom": -0.827, "energy_above_hull_meV_per_atom": 42, "cohesive_energy_eV_per_atom": 6.11, "band_gap_eV": 0.0, "states_at_fermi_level_per_eV_per_atom": 0.31, "unenhanced_sommerfeld_coefficient_mJ_per_K2_per_mol_of_atoms": 0.73, "density_g_per_cm3": 4.94, "volume_Å3_per_atom": 10.03, "magnetic_order": "ferromagnetic", "kind_of_order_is_decided_in_this_method": false, "net_moment_μB_per_formula_unit": 1.27, "dimensions_of_bonding": 3, "is_polar": false, "nearest_neighbours_Å": {"B–B": 1.76, "Cr–B": 2.35, "Ti–B": 2.35}, "neighbours": {"Ti1": "12 B (8 at 2.37 and 4 at 2.40 Å) and 8 Ti (4 at 3.01, 2 at 3.03 and 2 at 3.20 Å)", "Ti2": "6 B at 2.35 Å, 4 Cr at 2.69 Å and 7 Ti at 3.01 to 3.20 Å", "Cr": "2 B at 2.35 Å (180° apart), 8 Ti at 2.69 Å and 2 Cr at 3.03 Å", "B1": "2 B at 1.77 Å (118° apart), 6 Ti (4 at 2.35 and 2 at 2.40 Å) and 1 Cr at 2.35 Å", "B2": "3 B (1 at 1.76 and 2 at 1.77 Å) and 6 Ti (2 at 2.35 and 4 at 2.37 Å)"}, "lowest_mixture_of_other_formulas": [{"formula": "Ti3B4", "space_group": "Immm", "share_of_atoms": 0.875, "formation_energy_eV_per_atom": -0.993, "structure_is_from": "the Materials Project"}, {"formula": "Cr", "share_of_atoms": 0.125}], "energy_above_that_mixture_meV_per_atom": 42}, "structure": {"cell": {"a": 3.028, "b": 3.202, "c": 8.275}, "sites": [["Ti", "1a", 0, 0, 0], ["Ti", "2s", 0.5, 0, 0.3137], ["Cr", "1g", 0, 0.5, 0.5], ["B", "2r", 0, 0.5, 0.2162], ["B", "2t", 0.5, 0.5, 0.1064]], "relaxed_in": "r²SCAN", "before_relaxation": {"source": "a calculated one, made by putting other elements into a structure from the Materials Project or the Crystallography Open Database and relaxing it with the learned potential PET-OMat", "space_group": "Pmmm", "cell": {"a": 3.037, "b": 3.2, "c": 8.249}, "sites": [["Ti", "1a", 0, 0, 0], ["Ti", "2s", 0.5, 0, 0.316], ["Cr", "1g", 0, 0.5, 0.5], ["B", "2r", 0, 0.5, 0.2178], ["B", "2t", 0.5, 0.5, 0.1067]]}}, "notes_on_the_results": {"notes": ["The formation energy is relative to ω-Ti (lower in r²SCAN than its usual form), antiferromagnetic bcc Cr and α-rhombohedral B.", "Another structure of this formula, one built by analogy with a form of Ti₃MoB₄, in space group Pm, lies 31 meV per atom above the crystal.", "The magnetic order is undecided, since the lowest states are too close to rank with confidence."]}, "run_times": {"relaxation_and_ground_state": ["r²SCAN single point, 6 runs (8 atoms): from 9 s (528 k-points, light settings) to 16 s (640 k-points, spin-polarised, light settings) on 4 vCPUs (AMD EPYC), summing to 75 s.", "r²SCAN single point, 18 runs (spin-polarised): from 7 s (8 atoms, 1,056 k-points) to 45 s (32 atoms, 320 k-points) on 16 vCPUs (AMD EPYC), summing to 4.5 min.", "r²SCAN relaxation, 7 runs (spin-polarised): from 16 s (8 atoms, 432 k-points, 6 steps) to 35 s (32 atoms, 144 k-points, 5 steps) on 16 vCPUs (AMD EPYC), summing to 2.6 min.", "r²SCAN single point, 4 runs (8 atoms, spin-polarised, light settings): from 30 s (528 k-points) to 34 s (576 k-points) on 4 vCPUs (AMD EPYC), summing to 2.1 min.", "r²SCAN single point with band energies (8 atoms, 1,280 k-points, bands at 444 k-points, spin-polarised): 20 s on 16 vCPUs (AMD EPYC).", "Together these used 2.2 vCPU-hours."]}}